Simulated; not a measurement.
{"property": "capture of carriers at a defect's level", "host": "silicon", "formula": "Si", "space_group": "Fd-3m", "defect": "Ge on a site of Si next to an interstitial F", "symbol": "Ge_Si–F_i", "level": "(0/-1)", "method": "Every value is calculated by DFT, and not measured, in our plane-wave PAW DFT code. Each is under its method's name: the screened hybrid HSE06; DD-r²SCAN, which is r²SCAN with a share of 1/ε∞ = 0.089 of unscreened exact exchange; the middle-range hybrid HISS; or plain r²SCAN, whose gap is too narrow. The cell has 216 sites, on r²SCAN's lattice, with a shifted 2×2×2 k-mesh and smooth cutoffs centred on 510 eV (HSE06 and HISS) and 570 eV (DD-r²SCAN and r²SCAN). Each charge's start came from a search of many sites, shapes and spins in r²SCAN and HSE06, on an earlier build. HSE06 relaxed those starts. To find two states that a downhill path joins, one charge's structure is then given the other charge and relaxed. Each method relaxed both states at those spins, and followed each along the line through the minima, with closed shells kept unpolarised. Lower electronic states were searched for at both minima's structures, and not at the other points. The points take a looser SCF tolerance than the default, which moved a test's energy by under 0.2 meV. Where the carrier leaves its orbital on the defect, the difference of the two curves is extended as a straight line. Levels have Kumagai and Oba's correction (Phys. Rev. B 89, 195205), and count from that method's own band edges. Cross-sections follow Alkauskas, Yan and Van de Walle (Phys. Rev. B 90, 075202), on each method's anharmonic curves. All take HSE06's electron–phonon coupling with the bands within 26 meV of the edge, uncorrected for the cell's charge, and a point charge's Sommerfeld factor at HSE06's harmonic mean mass. That analysis is by our own code. There is no spin–orbit coupling, dispersion term, vibrational entropy or narrowing of the gap by vibrations.", "lab_check": {"result": "This kind missed most of the marks that were set before it was compared with measurements. Only its levels passed. The figures are HSE06's, mostly for Si, Ge and GaN, and no gate oxide or silicon nitride was checked.", "levels": "Passed in HSE06 and DD-r²SCAN, and missed in the other two. 55 of 57 were found, and missed by 0.13 eV on average (10% of the gap), and by up to 0.67. DD-r²SCAN's missed by 0.13, HISS's by 0.18 and r²SCAN's by 0.28. Differences within a host missed by 0.14 eV, which is 90% of their mean size, though those over 0.2 eV had the right sign in 93% of pairs. The only three in oxides (Ga₂O₃ and ZnO) were all about 0.4 eV too shallow (34 to 71% of their depth). HSE06's gaps of GaN and AlN are 8% too narrow, and the other hybrids' 5 to 16% too wide. Oxides' gaps may be further off.", "relaxation_energies": "Missed. 20 were too large by 0.17 eV on average (53% of the measured mean), as an offset and not a factor, and the other hybrids' were larger still. In GaN about 0.07 eV of that comes from how the measured ones are defined. Changes within a host were good to 28%, and those over 0.1 eV had the right sign in 96% of pairs. Ten phonon energies were 37% too low, largely as they leave out the ions beyond the cell.", "light": "Missed. All 16 energies were too low, by 0.45 eV on average (17%; DD-r²SCAN's missed by 12% and HISS's by 11%) and by up to 1.3 in ZnO, though changes over 0.2 eV within a host all had the right sign. Ten widths in GaN were within 11% on average, but their order was unreliable.", "cross_sections": "Missed badly. 30 of 44 got a value. The 16 that release under three times their relaxation energy were off by a median factor of 10, and by up to 10⁵. The other 14 were off by a median factor of about 6,000, and by up to 10¹⁰ or more, nearly all too low, as were all 7 at attractive centres.", "barriers": "Missed. The cross-sections' own had a value for only 11, which missed by 0.02 eV on average, or as much as their size. Of the 16 classical barriers on the curves, 8 were under 0.1 eV, and the rest were 0.12 to 2.3 eV. So a high barrier or a small cross-section here doesn't show that the real capture is slow."}, "known_error": "A random sample, of 69 levels of 25 defects, was repeated in HSE06 in a cell about twice as large, at one k-point. In gaps over 2 eV the levels moved by 0.3% of the gap on average, the relaxation energies by 1.5% of their mean and the barriers by 5% of theirs. In narrower gaps those were 1.3%, 7% and 27%, the last mostly in a few cases. Cross-sections typically moved under twofold, but at worst by over 10⁵ (in Ge). By the later, fuller set of those repeats, about one in nine distances between the minima, and one in seven Huang–Rhys factors, moved by 10% or more. Searching 26 crossings in all coordinates changed their barriers by about 20% of their mean, and lowered 5 by over 0.1 eV. In a small cell, VASP's HSE06 repeated 172 sums of the two relaxation energies to 0.3% of their mean in the wider gaps, and to 0.5% in the narrower. In one more it ended in another electronic state, and was 55% higher. A barrier that rests on an extended curve is rough. Searching 61 defects again, with three times the random moves, found a lower state at 7 of their 183 stable charges (4%).", "definitions": "Q is the mass-weighted distance along the straight line from the higher charge's minimum (x = 0) to the lower's (x = 1). A charge's relaxation energy is its energy at the other's structure above its own minimum. Its phonon energy is from the cell's curvature along Q about that minimum, and its Huang–Rhys factor counts the phonons in its relaxation. A barrier on the curves is the least classical energy at which the two states meet, with the carrier at its band's edge. Tunnelling or a crossing off the line can make a real activation energy far lower, and a repulsive centre's field adds to it. Marcus's is (released − λ)²/4λ, for the mean relaxation energy λ, where the two are within twofold. A capture is inverted if it releases more than the final charge's relaxation energy. Light's energies are vertical ones, between the level and that band's edge. They're given where they lie in the gap and both charges keep the carrier on the defect, and don't show that it glows. A width is at half height, for a Gaussian. It takes one vibration along the line for all those in the cell, and so is narrower than they would give wherever soft and stiff ones both take part. A cross-section is for direct capture by many phonons alone, into one final structure, and is the coefficient over √(3kT/m), with the density-of-states mass. It leaves out capture through excited or hydrogen-like states, other vibrations, Auger capture and light, so a real one can be far larger. The carrier is taken to be in its band, though many oxides trap holes by themselves. A host's atom between the sites, with an empty site beside it, has sometimes just swung aside by about 1 Å, with its bonds whole. A small v is a vacancy.", "notes_with_values_in_HSE06_unless_they_name_another_method": ["Some of these results are doubtful; see the notes after them."], "band_gap_eV": {"HSE06": 1.14, "DD-r²SCAN": 1.15, "HISS": 1.42, "r²SCAN": 0.77}, "level_above_valence_band_eV": {"HSE06": 0.05, "DD-r²SCAN": 0.06, "HISS": 0.18}, "distance_between_the_minima_u½Å": {"HSE06": 1.37, "DD-r²SCAN": 1.22, "HISS": 1.86}, "longest_move_of_an_atom_Å": {"HSE06": 0.11, "DD-r²SCAN": 0.1, "HISS": 0.16}, "states": [{"charge": 0, "net_spin_μB": 1, "structure_in_HSE06": "One F lies between the sites, with 1 Si at 1.74 Å. One Ge lies on a 4-fold site of Si, with 4 Si at 2.40 to 2.70 Å. Those two atoms are 4.45 Å apart.", "relaxation_is_a_rough_one_from_an_extended_curve_in": "HSE06, DD-r²SCAN and HISS", "relaxation_energy_eV": {"HSE06": 0.18, "DD-r²SCAN": 0.14, "HISS": 0.28}, "phonon_energy_meV": {"HSE06": 27, "DD-r²SCAN": 25, "HISS": 27}, "Huang_Rhys_factor": {"HSE06": 6.6, "DD-r²SCAN": 5.4, "HISS": 10.0}}, {"charge": -1, "net_spin_μB": 0, "structure_in_HSE06": "One F lies between the sites, with 1 Si at 1.88 Å. One Ge lies on a 4-fold site of Si, with 4 Si at 2.40 to 2.48 Å. Those two atoms are 4.36 Å apart.", "relaxation_energy_eV": {"HSE06": 0.21, "DD-r²SCAN": 0.17, "HISS": 0.36}, "phonon_energy_meV": {"HSE06": 32, "DD-r²SCAN": 32, "HISS": 32}, "Huang_Rhys_factor": {"HSE06": 6.6, "DD-r²SCAN": 5.3, "HISS": 11.0}}], "electron_capture": {"reaction": "Ge_Si–F_i(0) + e⁻ → Ge_Si–F_i(-1)", "centre": "neutral", "energy_released_eV": {"HSE06": 1.09, "DD-r²SCAN": 1.09, "HISS": 1.24}, "barrier_on_the_curves_eV": {"HSE06": 1.35, "DD-r²SCAN": 1.49, "HISS": 1.0}, "Marcus's_barrier_eV": {"HSE06": 1.05, "DD-r²SCAN": 1.43, "HISS": 0.67}, "emitted_light_eV": {"HSE06": 0.88, "DD-r²SCAN": 0.92, "HISS": 0.88}, "its_width_at_0_K_eV": {"HSE06": 0.2, "DD-r²SCAN": 0.19, "HISS": 0.24}, "doubts_on_the_cross_section": "In HSE06 the capture releases over three times its relaxation energy, where one vibration gives far too little, and other routes usually take over.", "direct_multiphonon_cross_section_at_300_K_cm²": {"HSE06": 2.1e-24, "DD-r²SCAN": "under 1e-24", "HISS": 2.8e-23}, "in_HSE06": {"coupling_eV_per_u½Å": 0.013, "coupling_taken_at": "Ge_Si–F_i(0)", "Sommerfeld_factor_at_300_K": 1.0, "coefficient_at_300_K_cm³_per_s": 4.3e-17, "cross_section_cm²": {"150 K": "under 1e-24", "450 K": 4.7e-23}, "its_activation_energy_near_300_K_eV": 0.19}}, "hole_capture": {"reaction": "Ge_Si–F_i(-1) + h⁺ → Ge_Si–F_i(0)", "centre": "attractive", "energy_released_eV": {"HSE06": 0.05, "DD-r²SCAN": 0.06, "HISS": 0.18}, "barrier_rests_on_an_extended_curve_in": "HSE06, DD-r²SCAN and HISS", "barrier_on_the_curves_eV": {"HSE06": 0.02, "DD-r²SCAN": 0.01, "HISS": 0.01}, "Marcus's_barrier_eV": {"HSE06": 0.03, "DD-r²SCAN": 0.01, "HISS": 0.01}, "absorbed_light_that_frees_the_carrier_eV": {"HSE06": 0.26, "DD-r²SCAN": 0.23, "HISS": 0.54}, "doubts_on_the_cross_section": "A value over 7.5e-14 cm² passes what s-wave scattering allows at 300 K, so it only shows that the capture is very fast.", "direct_multiphonon_cross_section_at_300_K_cm²": {"HSE06": 2.1e-13, "DD-r²SCAN": 4e-13, "HISS": 8.8e-13}, "its_range_among_the_hybrids_in_decades": 0.6, "in_HSE06": {"coupling_eV_per_u½Å": 0.087, "coupling_taken_at": "Ge_Si–F_i(0)", "Sommerfeld_factor_at_300_K": 6.9, "coefficient_at_300_K_cm³_per_s": 3.3e-06, "cross_section_cm²": {"150 K": 3.2e-13, "450 K": 1.5e-13}, "its_activation_energy_near_300_K_eV": -0.02}}, "agreement_between_methods": {"the_level_lies": {"in the gap's lower half": "HSE06, DD-r²SCAN and HISS"}, "the_lower_barrier_on_the_curves_is": {"the hole's": "HSE06, DD-r²SCAN and HISS"}, "the_electron's_capture_is": {"inverted": "HSE06, DD-r²SCAN and HISS"}, "the_hole's_capture_is": {"not inverted": "HSE06, DD-r²SCAN and HISS"}, "range_of_λ_among_the_hybrids_as_percent_of_its_mean": 75}, "atoms_in_HSE06": {"orbital_that_takes_the_carrier": "By Löwdin's projections at x = 0.25 and one k-point, which can make like atoms differ, it has 23% on Ge1 (mostly p) and 7% on Si1 (mostly p), and 17% on the half of the atoms that is furthest from the defect.", "bonds_and_near_distances_that_change_most_Å_from_0_to_-1": ["Si1–Ge1 2.703 → 2.482", "Si1–F1 1.742 → 1.881", "Si9–Si5 2.399 → 2.376", "Si10–Si7 2.399 → 2.376", "Si8–Si6 2.399 → 2.376", "Si3–Si13 2.371 → 2.353"], "columns": "atom | place at x = 0, in Å from the defect's middle | move to x = 1, in Å | moments at x = 0 and 1, in μB", "nearest_atoms": ["Ge1 | 1.28 1.28 -1.28 | -0.06 -0.06 0.06 | 0.24 0.00", "F1 | -1.28 -1.28 1.28 | -0.02 -0.02 0.02 | 0.02 0.00", "Si1 | -0.28 -0.28 0.28 | 0.06 0.06 -0.06 | 0.10 0.00", "Si2 | 2.67 2.67 0.10 | -0.01 -0.01 -0.04 | 0.03 0.00", "Si3 | 2.67 -0.10 -2.67 | -0.01 0.04 0.01 | 0.03 0.00", "Si4 | -0.10 2.67 -2.67 | 0.04 -0.01 0.01 | 0.03 0.00", "Si5 | -2.80 -2.80 0.02 | 0.01 0.01 0.01 | 0.02 0.00", "Si6 | -0.02 -2.80 2.80 | -0.01 0.01 -0.01 | 0.02 0.00", "Si7 | -2.80 -0.02 2.80 | 0.01 -0.01 -0.01 | 0.02 0.00", "Si8 | 1.43 -1.45 1.45 | -0.04 0.00 0.00 | 0.03 0.00", "Si9 | -1.45 -1.45 -1.43 | 0.00 0.00 0.04 | 0.03 0.00", "Si10 | -1.45 1.43 1.45 | 0.00 -0.04 0.00 | 0.03 0.00", "Si11 | -1.41 -4.15 1.41 | 0.00 0.00 0.00 | 0.00 0.00", "Si12 | -4.15 -1.41 1.41 | 0.00 0.00 0.00 | 0.00 0.00", "Si13 | 4.02 1.30 -4.02 | 0.00 0.00 0.00 | 0.03 0.00"]}, "curves_in_HSE06": {"columns": "x | Q in u½Å | the cell's energy in eV above its own minimum, of Ge_Si–F_i(0) | of Ge_Si–F_i(-1). Brackets mark a point that the curve leaves out, as one charge's electrons are changing their state there or before it, and a dash one that wasn't obtained.", "points": ["-2.73 | -3.75 | 2.675 | (3.949)", "-2.20 | -3.01 | 1.463 | 2.579", "-1.61 | -2.20 | 0.656 | 1.553", "-1.00 | -1.37 | 0.214 | 0.858", "0.00 | 0.00 | 0.000 | 0.210", "0.25 | 0.34 | 0.009 | 0.119", "0.50 | 0.69 | (0.024) | 0.054", "0.75 | 1.03 | (0.027) | 0.014", "1.00 | 1.37 | (0.042) | 0.000", "1.80 | 2.47 | (0.229) | 0.166", "2.49 | 3.41 | – | 0.659", "3.06 | 4.20 | – | 1.462", "3.59 | 4.92 | – | 2.670"]}, "host_crystal": {"primitive_cell_Å": ["0.0000 2.7221 -2.7221", "-2.7221 -2.7221 0.0000", "0.0000 2.7221 2.7221"], "supercell_matrix": [[-3, -6, -3], [-3, 0, 3], [-3, 0, -3]], "nearest_image_Å": 16.3, "means_over_directions_in_HSE06": {"optical_permittivity": 11.22, "static_permittivity": 11.2}, "masses_of_one_band_and_valley_in_HSE06": {"electron": {"density_of_states": 0.32, "harmonic_mean": 0.26}, "hole": {"density_of_states": 0.57, "harmonic_mean": 0.22}}}, "notes_on_the_results": {"notes_with_values_in_HSE06_unless_they_name_another_method": ["This Ge_Si–F_i(0) lies 0.33 eV above the lowest that was found at that charge, and so is metastable. The level between the two charges' lowest states is at 0.38 eV from the valence band's edge.", "Ge_Si–F_i(0) is never the lowest charge (a negative U), by at least 0.40 eV: +1 and -1 are equal at 0.77 eV from the valence band's edge.", "In the search for starts this pair at 0 lay above its separated parts at every Fermi level, so there it isn't bound, and would last only while they can't move.", "In r²SCAN a carrier spread over the cell on relaxing, so there are no values."]}, "run_times": ["HSE06 relaxation and search for lower electronic states in our DFT code, 4 runs (217 atoms): 43 to 72 s each on one H100.", "HSE06 in our DFT code: both charges' relaxations, the points of both curves, and the searches for lower electronic states (217 atoms): 527 s on one H100.", "HSE06 relaxation of the perfect supercell, and band edges in the primitive cell, in our DFT code (216 atoms): 22 s on one H200.", "HSE06 electron–phonon couplings with the band edges in our DFT code (217 atoms): 437 s on one H100.", "DD-r²SCAN in our DFT code: both charges' relaxations, the points of both curves, and the searches for lower electronic states (217 atoms): 1,004 s on one H100.", "DD-r²SCAN relaxation of the perfect supercell, and band edges in the primitive cell, in our DFT code (216 atoms): 26 s on one H200.", "HISS in our DFT code: both charges' relaxations, the points of both curves, and the searches for lower electronic states (217 atoms): 527 s on one H100.", "HISS relaxation of the perfect supercell, and band edges in the primitive cell, in our DFT code (216 atoms): 36 s on one H200.", "r²SCAN in our DFT code: both charges' relaxations, the points of both curves, and the searches for lower electronic states (217 atoms): 3,327 s on 32 vCPUs (AMD EPYC).", "r²SCAN relaxation of the perfect supercell, and band edges in the primitive cell, in our DFT code (216 atoms): 57 s on 32 vCPUs (AMD EPYC)."]}